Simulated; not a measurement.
{"formula": "Cs2AgHCl6", "space_group": "P4_2/mnm", "property": "refractive index and optical absorption", "method": {"name": "r²SCAN+rVV10 by independent particles, moved to HSE06's gap, without excitons, local fields, phonons or spin–orbit coupling", "program": "dft", "known_error": "In our tests on 54 crystals with direct gaps over 1.2 eV, it missed the refractive index measured below the gap by 3% on average, while Abbe numbers were about a quarter too high, and absorption near the edge was often only half the measured."}, "notes": ["The onsets share the error of HSE06's gap. In our one test on a compound with trivalent Cu, Ag or Au, the mixed-valent AgO, HSE06's gap was a few tenths of an eV narrower than the measured one, though it often overstates other metals' gaps between d levels.", "The remaining notes are on the crystal's structure and ground state.", "The gap of a halide in r²SCAN+rVV10 is typically 25 to 35% too narrow, by our tests."], "caution": "Some of these results are doubtful; see the notes after them.", "values": {"refractive_index_at_long_wavelengths": 2.07, "electronic_permittivity": 4.29, "refractive_index_at_589_nm": 2.7, "refractive_index_at_589_nm_by_polarisation": {"across c": 2.69, "along c": 2.7}, "birefringence_at_long_wavelengths": 0.108, "birefringence_at_589_nm": 0.017, "abbe_number": null, "onset_of_direct_absorption_at_1_per_μm_eV": 2.17, "onset_above_band_gap_eV": 0.23, "onset_of_direct_absorption_at_10_per_μm_eV": 2.3, "direct_absorption_at_589_nm_per_μm": 0.3, "efficiency_of_an_ideal_solar_cell_0.5_μm_thick_by_direct_absorption_percent": 17.7}, "structure": {"cell": {"a": 7.221, "c": 10.633}, "sites": [["Cs", "4d", 0, 0.5, 0.25], ["Ag", "2a", 0, 0, 0], ["H", "2b", 0, 0, 0.5], ["Cl", "4e", 0, 0, 0.2174], ["Cl", "4f", 0.2243, 0.2243, 0], ["Cl", "4g", 0.3449, 0.6551, 0]], "relaxed_in": "r²SCAN+rVV10", "starting_structure": "a calculated one from the Alexandria database"}, "ground_state": {"method": "r²SCAN+rVV10", "program": "dft", "energy_above_hull_meV_per_atom": 32, "magnetic_order": "none"}, "notes_on_the_results": {"notes": ["Every transition is moved up by 0.81 eV, which makes the least direct gap 1.94 eV, as in HSE06. That is also its band gap.", "The transition across r²SCAN+rVV10's least direct gap, at Γ, is forbidden or nearly so: its Kane energy 2|p|²/m is under 0.01 eV. The first transition at that point whose mean Kane energy is 1 eV or more lies 0.27 eV higher.", "The polarisations' onsets lie close together: their spread, from where one reaches 1 per μm to where all do, is 0.05 eV.", "Up to 9 eV, the mean ε₂, smoothed by 0.1 eV, has peaks of 8.8 at 2.6 eV, 4.0 at 4.8 eV and 3.5 at 7.5 eV.", "Light of 589 nm lies above the direct gap, so the index there is the real part of a complex one, which we haven't tested and which can change fast with the wavelength. The mean index rises by 0.5097 from 656 to 486 nm, for an Abbe number of 3.3, which doesn't count, since the crystal absorbs at or near those wavelengths.", "Sunlight (AM1.5G) offers 16.0 mA/cm² above the band gap of 1.94 eV, of which a film 500 nm thick on a mirror, with no reflection at its front, absorbs 11.8. With only the radiative loss of a perfect absorber with that gap, a film's efficiency would be 17.7%.", "In hindsight, the test on AgO probably shows no error of HSE06's.", "The remaining notes are on the crystal's structure and ground state.", "The crystal's relaxation began in space group P2_1/c with 20 atoms in the primitive cell, and ended within 0.03 Å of the higher symmetry of space group P4_2/mnm."]}, "run_times": {"this_property": ["HSE06 single point with band energies (20 atoms, 36 k-points, bands at 7 k-points): 35 s on 32 vCPUs (Intel Xeon).", "r²SCAN+rVV10 single point with independent-particle optics, 2 runs (20 atoms, 36 k-points): 25 s (1 k-point for the optics, 31 empty bands) and 4.3 min (99 empty bands, k·p interpolation between the k-points) on 16 vCPUs (Intel Xeon).", "Together these used 94 vCPU-minutes."]}}